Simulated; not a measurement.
{"formula": "C20H20N2NiO10", "space_group": "P-1", "property": "electric field gradients and quadrupole couplings", "method": {"name": "r²SCAN+rVV10", "program": "our DFT code", "known_error": "In our tests on 74 crystals, none a known magnet or with a U, 83 quadrupole couplings lay typically 10% from the measured ones, but small ones can be far off, and in four salts with nearly degenerate d orbitals Fe's Mössbauer splittings were mostly 1.6 to 3 times too large."}, "notes": ["The gradients are for atoms at rest. Vzz is the tensor's principal value of largest size. A coupling is the size of eQVzz/h, for the isotope's tabulated quadrupole moment Q (Stone, IAEA, INDC(NDS)-0833, 2021). A site's number counts its element's sites in the structure's order.", "The gradient at Ni is less sure than the known error says. In our repeats of gradients over 0.3 × 10²¹ V/m² that passed our other checks, our DFT code's and VASP's sizes differed by over a quarter at 17 of 48 sites of Ni and 12 of 44 of Ir, against 4% of all others.", "The gradients are those of the magnetic state, whose order, uneven filling of the orbitals or slight distortion can give a site a gradient or an asymmetry that the structure's symmetry forbids. Where it makes a site's atoms differ, the largest is given. An NQR line leaves out the hyperfine field of that order, which would split it.", "Our tests had no ²H, and no ¹⁴N in a molecule. Where water or a CH₃, NH₃ or NH₄ group turns, a measured coupling is an average, and can be far smaller.", "The remaining notes are on the crystal's structure and ground state.", "Without a U, the gap in r²SCAN+rVV10 of a compound with moments on an open d shell can be several times too narrow.", "r²SCAN+rVV10 can choose the wrong magnetic order, or give one to a crystal that really has none."], "caution": "Some of these results are doubtful; see the notes after them.", "values": {"sites": {"N": {"Vzz_1e21_V_per_m2": -5.1, "asymmetry": 0.41, "Vzz_axis": "at 90° to the line to its nearest atom, an H", "isotope": "14N", "quadrupole_coupling_size_MHz": 2.52, "highest_NQR_line_MHz": 2.15}, "H1": {"Vzz_1e21_V_per_m2": 3.22, "asymmetry": 0.1, "isotope": "2H", "quadrupole_coupling_size_MHz": 0.223, "highest_NQR_line_MHz": 0.173}, "H2": {"Vzz_1e21_V_per_m2": 2.87, "asymmetry": 0.08, "isotope": "2H", "quadrupole_coupling_size_MHz": 0.198, "highest_NQR_line_MHz": 0.153}, "H3": {"Vzz_1e21_V_per_m2": 2.94, "asymmetry": 0.18, "isotope": "2H", "quadrupole_coupling_size_MHz": 0.203, "highest_NQR_line_MHz": 0.161}, "H4": {"Vzz_1e21_V_per_m2": 2.93, "asymmetry": 0.1, "isotope": "2H", "quadrupole_coupling_size_MHz": 0.203, "highest_NQR_line_MHz": 0.157}, "H5": {"Vzz_1e21_V_per_m2": 3.08, "asymmetry": 0.13, "isotope": "2H", "quadrupole_coupling_size_MHz": 0.213, "highest_NQR_line_MHz": 0.167}, "H6": {"Vzz_1e21_V_per_m2": 2.75, "asymmetry": 0.09, "isotope": "2H", "quadrupole_coupling_size_MHz": 0.19, "highest_NQR_line_MHz": 0.147}, "H7": {"Vzz_1e21_V_per_m2": 2.85, "asymmetry": 0.07, "isotope": "2H", "quadrupole_coupling_size_MHz": 0.197, "highest_NQR_line_MHz": 0.151}, "H8": {"Vzz_1e21_V_per_m2": 3.29, "asymmetry": 0.13, "isotope": "2H", "quadrupole_coupling_size_MHz": 0.227, "highest_NQR_line_MHz": 0.178}, "H9": {"Vzz_1e21_V_per_m2": 2.87, "asymmetry": 0.05, "isotope": "2H", "quadrupole_coupling_size_MHz": 0.198, "highest_NQR_line_MHz": 0.151}, "H10": {"Vzz_1e21_V_per_m2": 2.92, "asymmetry": 0.06, "isotope": "2H", "quadrupole_coupling_size_MHz": 0.202, "highest_NQR_line_MHz": 0.154}, "Ni": {"Vzz_1e21_V_per_m2": -3.32, "asymmetry": 0.17, "isotope": "61Ni", "quadrupole_coupling_size_MHz": 13.0, "highest_NQR_line_MHz": 6.53}, "C1": {"Vzz_1e21_V_per_m2": 2.92, "asymmetry": 0.78}, "C2": {"Vzz_1e21_V_per_m2": 1.72, "asymmetry": 0.51}, "C3": {"Vzz_1e21_V_per_m2": 3.52, "asymmetry": 0.27}, "C4": {"Vzz_1e21_V_per_m2": 3.5, "asymmetry": 0.3}, "C5": {"Vzz_1e21_V_per_m2": -2.96, "asymmetry": 0.39}, "C6": {"Vzz_1e21_V_per_m2": 1.85, "asymmetry": 0.42}, "C7": {"Vzz_1e21_V_per_m2": 2.61, "asymmetry": 0.42}, "C8": {"Vzz_1e21_V_per_m2": 2.89, "asymmetry": 0.31}, "C9": {"Vzz_1e21_V_per_m2": 3.28, "asymmetry": 0.09}, "C10": {"Vzz_1e21_V_per_m2": 2.73, "asymmetry": 0.12}, "O1": {"Vzz_1e21_V_per_m2": -11.3, "asymmetry": 0.74, "isotope": "17O", "quadrupole_coupling_size_MHz": 7.03, "highest_NQR_line_MHz": 1.94}, "O2": {"Vzz_1e21_V_per_m2": -13.4, "asymmetry": 0.77, "isotope": "17O", "quadrupole_coupling_size_MHz": 8.27, "highest_NQR_line_MHz": 2.27}, "O3": {"Vzz_1e21_V_per_m2": -10.7, "asymmetry": 0.93, "isotope": "17O", "quadrupole_coupling_size_MHz": 6.59, "highest_NQR_line_MHz": 1.76}, "O4": {"Vzz_1e21_V_per_m2": -13.0, "asymmetry": 0.7, "isotope": "17O", "quadrupole_coupling_size_MHz": 8.04, "highest_NQR_line_MHz": 2.24}, "O5": {"Vzz_1e21_V_per_m2": -11.8, "asymmetry": 0.66, "isotope": "17O", "quadrupole_coupling_size_MHz": 7.28, "highest_NQR_line_MHz": 2.04}}}, "structure": {"cell": {"a": 7.017, "b": 8.394, "c": 9.081, "alpha": 108.56, "beta": 109.68, "gamma": 91.56}, "sites": [["N", "2i", 0.2154, 0.4936, 0.3347], ["H", "2i", 0.0728, 0.2765, 0.9461], ["H", "2i", 0.1525, 0.9021, 0.4556], ["H", "2i", 0.2094, 0.3976, 0.2291], ["H", "2i", 0.2551, 0.1686, 0.9608], ["H", "2i", 0.2354, 0.8477, 0.1784], ["H", "2i", 0.3081, 0.2033, 0.3725], ["H", "2i", 0.3149, 0.653, 0.8867], ["H", "2i", 0.3975, 0.9662, 0.1566], ["H", "2i", 0.3964, 0.1479, 0.637], ["H", "2i", 0.3974, 0.3708, 0.8928], ["Ni", "1a", 0, 0, 0], ["C", "2i", 0.1764, 0.6462, 0.3191], ["C", "2i", 0.1849, 0.7803, 0.4674], ["C", "2i", 0.2182, 0.8915, 0.7654], ["C", "2i", 0.227, 0.7535, 0.6148], ["C", "2i", 0.265, 0.4614, 0.4809], ["C", "2i", 0.269, 0.5913, 0.6266], ["C", "2i", 0.3119, 0.3016, 0.4851], ["C", "2i", 0.3166, 0.5554, 0.7752], ["C", "2i", 0.3594, 0.2712, 0.6327], ["C", "2i", 0.3609, 0.3974, 0.7781], ["O", "2i", 0.0717, 0.8605, 0.807], ["O", "2i", 0.1376, 0.6627, 0.1793], ["O", "2i", 0.1632, 0.2219, 0.0186], ["O", "2i", 0.2622, 0.958, 0.1659], ["O", "2i", 0.3497, 0.0236, 0.8358]], "relaxed_in": "r²SCAN+rVV10", "starting_structure": "a measured one from the Crystallography Open Database"}, "ground_state": {"method": "r²SCAN+rVV10", "program": "our DFT code", "energy_above_hull_meV_per_atom": 135, "magnetic_order": "ferromagnetic", "kind_of_order_is_decided_in_this_method": false}, "notes_on_the_results": {"notes": ["By Löwdin's projections, N's p orbital along the axis of Vzz holds 1.51 electrons, and the two across it 1.25 each on average. These counts move charge from anions to cations, so they compare only between sites with like neighbours, and to about 0.03 electron. In our tests such counts followed large changes of a gradient, but not always those of about 10%.", "Where the asymmetry is near 1, Vzz's sign and axis say little.", "The remaining notes are on the crystal's structure and ground state.", "The magnetic order is undecided, since the lowest states are too close to rank with confidence. The spins lie 7.0 Å or more apart and hardly couple, so they would be paramagnetic at all but the lowest temperatures."]}, "run_times": {"this_property": ["Our DFT code, r²SCAN+rVV10 single point with electric field gradients (53 atoms, 96 k-points, spin-polarised): 66 s on 16 vCPUs (AMD EPYC).", "Our DFT code, r²SCAN+rVV10 single point (53 atoms, 96 k-points, spin-polarised): 85 s on 16 vCPUs (AMD EPYC).", "Together these used 40 vCPU-minutes."]}}